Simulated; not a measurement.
{"formula": "BN", "space_group": "R3m", "property": "refractive index and optical absorption", "method": {"name": "r²SCAN+rVV10 by independent particles, moved to HSE06's gap, without excitons, local fields, phonons or spin–orbit coupling", "program": "dft", "known_error": "In our tests on 54 crystals with direct gaps over 1.2 eV, it missed the refractive index measured below the gap by 3% on average, while Abbe numbers were about a quarter too high, and absorption near the edge was often only half the measured."}, "notes": ["Local fields would lower the index and the absorption most for light polarised perpendicular to its layers. In our tests on four layered semiconductors, that index less the one within the layers was 0.2 to 0.6 too high, so a large birefringence may be half the real one, and a small one many times too small or of the wrong sign.", "Coordinates of k are in the reciprocal axes of the conventional cell.", "The remaining notes are on the crystal's structure and ground state.", "The gap in r²SCAN+rVV10 is typically 20 to 30% too narrow, by our tests."], "structure": {"cell": {"a": 2.5, "c": 9.759}, "sites": [["B", "3a", 0, 0, 0], ["N", "3a", 0, 0, 0.333]], "relaxed_in": "r²SCAN+rVV10", "starting_structure": "a calculated one from the Open Quantum Materials Database"}, "values": {"refractive_index_at_long_wavelengths": 1.94, "electronic_permittivity": 3.76, "refractive_index_at_589_nm": 1.98, "refractive_index_at_589_nm_by_polarisation": {"across c": 2.1, "along c": 1.7}, "birefringence_at_long_wavelengths": 0.369, "birefringence_at_589_nm": 0.398, "abbe_number": 35, "onset_of_direct_absorption_at_1_per_μm_eV": 6.11, "onset_above_band_gap_eV": 0.7, "onset_of_direct_absorption_at_10_per_μm_eV": 6.11, "direct_absorption_at_589_nm_per_μm": 0, "efficiency_of_an_ideal_solar_cell_0.5_μm_thick_by_direct_absorption_percent": 0.0}, "measured": ["Measured on BN (F-43m): electronic permittivity 4.5.", "Measured on BN (phase not stated): electronic permittivity 4.5 (optical dielectric constant).", "Measured on BN (cubic, F-43m): refractive index 2.12.", "Measured on BN (P63/mmc): refractive index 2.0501 (single crystal, at 589 nm, in the basal plane, imaging spectroscopic ellipsometry).", "Measured on BN (phase not stated): refractive index 2.05 (along c, at 540-3540 GHz).", "Measured on BN (phase not stated): refractive index 2.1 (long-wavelength electronic limit).", "Measured on BN (hexagonal (h-BN), P63/mmc): refractive index 2.1 (in the basal plane).", "Measured on BN (P63/mmc): refractive index 1.5364 (single crystal, at 589 nm, along c, imaging spectroscopic ellipsometry).", "Measured on BN (phase not stated): refractive index 2.0727 (at 1.22364e+06 nm, at 245 GHz).", "Measured on BN (hexagonal layered (hBN), P63/mmc): size of the birefringence 0.9 (single crystal, at 250 nm, optically negative, imaging spectroscopic ellipsometry)."], "ground_state": {"method": "r²SCAN+rVV10", "program": "dft", "energy_above_hull_meV_per_atom": 0, "magnetic_order": "none"}, "notes_on_the_results": {"notes": ["Every transition is moved up by 0.79 eV, which makes the least direct gap 6.11 eV, as in HSE06. The band gap in HSE06 is 5.40 eV, and without phonons nothing is absorbed between the two.", "The transition across r²SCAN+rVV10's least direct gap, at a point near k = (0.34, 0.32, 0.48), is allowed: its Kane energy 2|p|²/m is 5.76 eV, as a mean over polarisations (8.3 across c and 0.67 along c).", "Up to 13 eV, the mean ε₂, smoothed by 0.1 eV, has peaks of 8.5 at 6.9 eV and 3.0 at 11.2 eV.", "The onsets share the error of HSE06's gap. In our tests on crystals other than halides to which it gave 4 to 6 eV, HSE06 missed 14 measured band gaps by 0.4 eV on average, nearly always too narrow, and 28 edges of absorption by as much, either way.", "The remaining notes are on the crystal's structure and ground state.", "The crystal's relaxation began in space group Cm with 2 atoms in the primitive cell, and ended within 0.03 Å of the higher symmetry of space group R3m."]}, "run_times": {"this_property": ["HSE06 single point with band energies (2 atoms, 300 k-points, bands at 8 k-points): 6 s on 16 vCPUs (AMD EPYC).", "r²SCAN+rVV10 single point with independent-particle optics (2 atoms, 968 k-points, 10 bands, k·p interpolation between the k-points): 12 s on 4 vCPUs (AMD EPYC).", "r²SCAN+rVV10 single point with independent-particle optics (2 atoms, 968 k-points, 1 k-point for the optics, 5 empty bands): 5 s on 4 vCPUs (AMD EPYC).", "Together these used 2.7 vCPU-minutes."]}}